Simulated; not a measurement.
{"formula": "SrH2", "space_group": "P6_3/mmc", "property": "refractive index and optical absorption", "method": {"name": "r²SCAN by independent particles, moved to HSE06's gap, without excitons, local fields, phonons or spin–orbit coupling", "program": "dft", "known_error": "In our tests on 54 crystals with direct gaps over 1.2 eV, it missed the refractive index measured below the gap by 3% on average, while Abbe numbers were about a quarter too high, and absorption near the edge was often only half the measured."}, "notes": ["The onsets share the error of HSE06's gap. In our tests on 150 semiconductors to which it gave 1 to 4 eV, HSE06 missed the measured gap by 0.3 eV on average, and was up to about 1 eV too narrow in ionic ones.", "Coordinates of k are in the reciprocal axes of the conventional cell.", "The remaining notes are on the crystal's structure and ground state.", "A real form can lie above another if it is made at high pressure or temperature. DFT can also misrank two forms, as r²SCAN puts rutile above anatase, and hcp Co above bcc.", "The gap in r²SCAN is typically 20 to 30% too narrow, by our tests."], "caution": "Some of these results are doubtful; see the notes after them.", "values": {"refractive_index_at_long_wavelengths": 2.01, "electronic_permittivity": 4.04, "refractive_index_at_589_nm": 2.09, "refractive_index_at_589_nm_by_polarisation": {"across c": 2.12, "along c": 2.04}, "birefringence_at_long_wavelengths": 0.068, "birefringence_at_589_nm": 0.084, "abbe_number": null, "onset_of_direct_absorption_at_1_per_μm_eV": 3.97, "onset_above_band_gap_eV": 1.8, "onset_of_direct_absorption_at_10_per_μm_eV": 4.08, "direct_absorption_at_589_nm_per_μm": 0, "efficiency_of_an_ideal_solar_cell_0.5_μm_thick_by_direct_absorption_percent": 0.0}, "structure": {"cell": {"a": 4.107, "c": 5.698}, "sites": [["Sr", "2c", "1/3", "2/3", 0.25], ["H", "2a", 0, 0, 0], ["H", "2d", "1/3", "2/3", 0.75]], "relaxed_in": "r²SCAN", "starting_structure": "a calculated one from the Materials Project"}, "ground_state": {"method": "r²SCAN", "program": "dft", "energy_above_hull_meV_per_atom": 45, "magnetic_order": "none"}, "notes_on_the_results": {"notes": ["Every transition is moved up by 0.46 eV, which makes the least direct gap 3.97 eV, as in HSE06. The band gap in HSE06 is 2.17 eV, and without phonons nothing is absorbed between the two.", "The transition across r²SCAN's least direct gap, at a point near k = (0, 0, 0.21), is allowed: its Kane energy 2|p|²/m is 10.46 eV, as a mean over polarisations (16 across c and 0.00 along c). That is summed over the 2 transitions within about 0.03 eV of the lowest.", "Some polarisation reaches 1 per μm at 3.97 eV, and at 4.70 eV all of them do, a spread of 0.73 eV. By axis, it is first reached at 3.97 eV across c and 4.70 eV along c.", "Up to 11 eV, the mean ε₂, smoothed by 0.1 eV, has peaks of 9.5 at 6.1 eV and 3.0 at 9.4 eV.", "The mean index rises by 0.0652 from 656 to 486 nm, for an Abbe number of 16.8, which doesn't count, since with phonons the crystal would absorb some of that light across its indirect gap.", "Sunlight (AM1.5G) offers 11.1 mA/cm² above the band gap of 2.17 eV, of which a film 500 nm thick on a mirror, with no reflection at its front, absorbs 0.0 by direct transitions. With only the radiative loss of a perfect absorber with that gap, a film's efficiency would be 0.0%. With so indirect a gap a real film also absorbs with a phonon's help, as silicon does, and could be far more efficient.", "The remaining notes are on the crystal's structure and ground state.", "The crystal lies 45 meV per atom above another structure of this formula, a measured one (COD 4030810) in space group Pnma."]}, "run_times": {"this_property": ["HSE06 single point with band energies (6 atoms, 144 k-points, bands at 1 k-point): 6 s on 16 vCPUs (AMD EPYC).", "r²SCAN single point with independent-particle optics (6 atoms, 245 k-points, 41 bands, k·p interpolation between the k-points): 15 s on 4 vCPUs (AMD EPYC).", "r²SCAN single point with independent-particle optics (6 atoms, 245 k-points, 1 k-point for the optics, 22 empty bands): 4 s on 4 vCPUs (AMD EPYC).", "Together these used 2.9 vCPU-minutes."]}}